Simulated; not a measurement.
{"formula": "SrLuCuSe3", "space_group": "Cmcm", "property": "dielectric response", "method": {"name": "r²SCAN perturbation theory, at 0 K", "program": "dft", "known_error": "In our tests against measurements, in r²SCAN, electronic permittivities over 5, in transition metals' compounds, were typically 16% too high (12 crystals), and static ones under 20 in those compounds were 13% off (10, mostly measured at room temperature)."}, "notes": ["In our tests on crystals that have gaps under 1.5 eV and no Pb or Bi, the electronic permittivity was up to 40% off.", "Our six compounds of Cu had electronic permittivities 15 to 38% too high.", "The indices and the reflectance, at normal incidence, hold well below the gap and above the vibrations, and the polarisability is by Clausius and Mossotti's relation. A single permittivity is a mean over directions, and the single index and the reflectance follow from the mean electronic permittivity. The principal indices are listed lowest first, and the birefringence is their spread.", "Tensors have x along a and y in the plane of a and b, and a Born tensor is that of the atom at its site's listed position, with a row for each direction of the field. An element's sites are numbered in the structure's order.", "The listed frequencies are harmonic, at Γ and transverse, with each degenerate set given once. Stability away from Γ wasn't calculated.", "The remaining notes are on the crystal's structure and ground state.", "r²SCAN puts Cu's and Ag's filled d levels too high, so such a compound's gap is typically 0.6 to 1.1 eV too narrow, and can close."], "caution": "Some of these results are doubtful; see the notes after them.", "values": {"static_permittivity": 15.4, "electronic_permittivity": 6.74, "ionic_permittivity": 8.61, "refractive_index": 2.6, "principal_refractive_indices": [2.481, 2.651, 2.655], "birefringence": 0.174, "reflectance_below_the_gap": 0.197, "electronic_polarisability_Å3_per_formula_unit": 22.4, "static_permittivity_tensor": [[15.1, 0, 0], [0, 12.7, 0], [0, 0, 18.3]], "electronic_permittivity_tensor": [[7.05, 0, 0], [0, 6.15, 0], [0, 0, 7.03]], "born_charges_e": [{"site": "Sr", "mean": 2.83, "tensor": [[2.55, 0, 0], [0, 3.42, 0], [0, 0, 2.53]]}, {"site": "Lu", "mean": 3.67, "tensor": [[4.33, 0, 0], [0, 2.31, 0.25], [0, 0.26, 4.37]]}, {"site": "Cu", "mean": 0.46, "tensor": [[0.51, 0, 0], [0, 0.43, 0], [0, 0, 0.44]]}, {"site": "Se1", "mean": -2.3, "tensor": [[-2.0, 0, 0], [0, -1.89, 0], [0, 0, -3.0]]}, {"site": "Se2", "mean": -2.33, "tensor": [[-2.7, 0, 0], [0, -2.13, 0.26], [0, 0.35, -2.17]]}], "infrared_active_frequencies_cm-1": [45, 66, 82, 91, 94, 98, 112, 118, 134, 142, 163, 167, 168, 174, 186, 188], "permittivity_that_each_adds": [0.65, 0.12, 0.47, 0.21, 0.9, 0.01, 0.31, 1.05, 2.36, 1.49, 0.22, 0.19, 0.54, 0.04, 0.0, 0.04], "other_optical_frequencies_cm-1": [52, 60, 68, 72, 91, 94, 107, 126, 131, 139, 149, 165, 166, 170, 184, 186, 188], "highest_polar_longitudinal_frequency_cm-1": 206}, "structure": {"cell": {"a": 4.045, "b": 13.523, "c": 10.428}, "sites": [["Sr", "4c", 0, 0.2486, 0.25], ["Lu", "4a", 0, 0, 0], ["Cu", "4c", 0, 0.5288, 0.25], ["Se", "4c", 0, 0.923, 0.25], ["Se", "8f", 0, 0.3633, 0.563]], "relaxed_in": "r²SCAN", "starting_structure": "a calculated one from the Materials Project"}, "ground_state": {"method": "r²SCAN", "program": "dft", "energy_above_hull_meV_per_atom": 0, "magnetic_order": "none"}, "notes_on_the_results": {"notes": ["The k-mesh may be coarse for the vibrations. It wasn't refined further, since a small error in their forces would change the static permittivity by under 4%.", "Of the 8.61 that the ions add to the mean permittivity, 2.36 comes from the vibration at 134 cm⁻¹ (kinetic energy 60% Se, 20% Lu and 20% Sr), 1.49 from that at 142 cm⁻¹ (53% Se, 33% Lu and 14% Cu) and 1.05 from that at 118 cm⁻¹ (66% Sr, 20% Lu and 12% Se). The lowest vibration that adds 0.1 or more is at 45 cm⁻¹ (39% Lu, 31% Sr and 28% Se), and adds 0.65. The polar vibrations' mean frequency, weighted by what each adds and taken over inverse squares, is 98 cm⁻¹.", "The lowest optical vibration's kinetic energy is 39% Lu, 31% Sr and 28% Se, and the highest one's 71% Se and 29% Cu.", "The structure's symmetry forbids piezoelectricity."]}, "run_times": {"this_property": ["r²SCAN DFPT Γ-point phonons, permittivity and Born charges with their ground state (12 atoms, 81 k-points, further k-points of its own for the field's response): 2.7 min on 16 vCPUs (AMD EPYC)."]}}